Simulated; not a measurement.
{"formula": "Pd9AuTe2", "space_group": "P4/mmm", "property": "plasma frequency and Fermi velocity", "method": {"name": "r²SCAN", "program": "The DFT code and BoltzTraP2 26.3.1", "known_error": "In our tests on 28 metals, its plasma frequencies missed the measured ones by 13% in the median and were mostly too high, most of all in the magnets Fe and FeSn, at 1.7 and 2.6 times the measured."}, "notes": ["BoltzTraP2 interpolated the bands from 1734 irreducible k-points. The sums over the Fermi surface are at 300 K, without spin–orbit coupling. The plasma frequency is Drude's, unscreened. All electrons are taken to have one mean free path λ, which isn't calculated. Correlations that make electrons heavier are left out."], "structure": {"cell": {"a": 4.042, "c": 11.963}, "sites": [["Pd", "1a", 0, 0, 0], ["Pd", "2e", 0, 0.5, 0.5], ["Pd", "2g", 0, 0, 0.3386], ["Pd", "4i", 0, 0.5, 0.1647], ["Au", "1c", 0.5, 0.5, 0], ["Te", "2h", 0.5, 0.5, 0.3189]], "relaxed_in": "r²SCAN", "starting_structure": "a calculated one from the Alexandria database"}, "values": {"plasma_frequency_eV": 2.55, "rms_fermi_velocity_1e5_m_per_s": 2.5, "resistivity_times_mean_free_path_1e-16_ohm_m2": 22.4, "lowest_plasma_frequency_eV": 1.95, "highest_plasma_frequency_eV": 2.8, "resistivity_times_mean_free_path_along_best_axis_1e-16_ohm_m2": 18.8, "resistivity_times_mean_free_path_along_worst_axis_1e-16_ohm_m2": 35.7}, "ground_state": {"method": "r²SCAN", "program": "dft", "energy_above_hull_meV_per_atom": 45, "magnetic_order": "none"}, "notes_on_the_results": {"notes": ["The plasma frequency is 2.80 eV in the ab plane and 1.95 along c, with a root mean square of 2.55. On their own k-mesh, these sums have 0.65 states per eV and atom at the Fermi level.", "The resistivity times λ is 18.8 × 10⁻¹⁶ Ω m² in the ab plane and 35.7 along c, with a harmonic mean of 22.4."]}, "run_times": {"this_property": ["r²SCAN single point with band energies (12 atoms, 256 k-points, bands at 50 k-points): 39 s on 4 vCPUs (Intel Xeon).", "r²SCAN single point with band energies, 10 runs (12 atoms, 256 k-points): from 19 s (bands at 115 k-points) to 84 s (bands at 320 k-points) on 16 vCPUs, summing to 5.8 min.", "BoltzTraP2, band interpolation and Boltzmann transport, 5 runs (12 atoms, 9 bands): from 3 s (50 irreducible k-points) to 20 s (1,734 irreducible k-points) on 4 vCPUs (AMD EPYC), summing to 37 s.", "Together these used 97 vCPU-minutes."]}}